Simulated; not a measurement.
{"conductor": "Nb (bcc)", "boundary": "Σ13 (320)[001] symmetric tilt boundary", "disorientation_deg": 22.6, "series": ["The resistance of grain boundaries in Nb (bcc): symmetric tilt about [001]", "The resistance of the Σ13 (320)[001] symmetric tilt boundary in cubic conductors"], "method": "Landauer transmission at zero bias between two semi-infinite perfect crystals, from plane-wave PAW DFT in our DFT code, in r²SCAN, PBEsol and LAK (the meta-GGA of Lebeda, Aschebrock and Kümmel), all on one structure. The junction's potential comes from a slab of 120 atoms, with about 15 Å or more of each crystal, k-points that span 38 Å or more, a Gaussian smearing of 0.1 eV and no search for lower electronic states. Each crystal's potential comes from a bulk run of its own. The plane waves fade out smoothly around 330 eV in r²SCAN, 300 eV in PBEsol and 570 eV in LAK. The conductance per area, G, is averaged over the electrons' energies at 300 K, with the atoms at rest, and is summed over 351 inequivalent k-points in r²SCAN, which the program refined. With G₁ and G₂ the perfect crystals' ballistic conductances, the specific resistance is 1/G − (1/G₁ + 1/G₂)/2, a formula that takes the arriving electrons' directions to be randomised. 1 fΩ m² is 10⁻¹⁵ Ω m². In r²SCAN, PBEsol and LAK we left out the program's second self-consistent run, at 300 K and on refined k-points.", "structure_found_by": "The clean boundary is flat, ordered and at 0 K. 1,203 trials on interatomic potentials, ranked by the learned potential PET-MAD, proposed its forms. r²SCAN relaxed the best in a periodic bicrystal, whose boundaries are about 13 Å apart, and this is the lowest that ended soundly, or the simplest that ties with it. It was then set between two perfect crystals at r²SCAN's lattice, which were held at the offset of that bicrystal's grains, and r²SCAN relaxed the 25 Å between them again, in a slab with about 7 Å or more of each.", "tests": "On 15 ordered grain boundaries in 11 conductors, 25 Å of each crystal in the slab changed the resistance by at most 0.5%. Relaxing a region about 10 Å thicker around each of those boundaries changed its resistance by at most 2%. As a second code, SIESTA with TBtrans repeated 200 of our smaller ordered boundaries in PBEsol, on the same structures and by the same formula. Of those, 95 had a guest, and 183 were drawn at random. It gave no result on 2 more. Our DFT code's whole resistance differed from SIESTA's by a median 1.3%, and by at most 20%.", "lab_check": "This method missed its lab check. As a share of what measured polycrystals show for each boundary crossed, which is itself uncertain by up to twofold, the median resistance of clean coincidence boundaries was about 90% in Al, 20% in Cu and 20% in Ni. Against less certain measurements it was about 50% in Au and 80% in Mo. Aluminium's coherent twin resisted 9 times as much as in its one measurement, in each of two programs. Earlier studies by this method missed too, as real boundaries in bulk metals resisted more than the calculated ones.", "results": {"r²SCAN": {"specific_resistance_fOhm_m2": 0.5, "conductance_per_fOhm_m2": 0.9709, "perfect_crystal's_ballistic_conductance_per_fOhm_m2": 1.89, "percent_of_channels_reflected": 48.5, "program's_estimate_of_the_k_sum's_error_in_the_conductance_percent": 0.7}, "PBEsol": {"specific_resistance_fOhm_m2": 0.488, "conductance_per_fOhm_m2": 0.9864, "perfect_crystal's_ballistic_conductance_per_fOhm_m2": 1.9, "percent_of_channels_reflected": 48.1, "program's_estimate_of_the_k_sum's_error_in_the_conductance_percent": 0.8}, "LAK": {"specific_resistance_fOhm_m2": 0.516, "conductance_per_fOhm_m2": 0.9488, "perfect_crystal's_ballistic_conductance_per_fOhm_m2": 1.86, "percent_of_channels_reflected": 48.9, "program's_estimate_of_the_k_sum's_error_in_the_conductance_percent": 0.7}}, "range_across_methods_as_percent_of_their_mean": 5.5, "resistivity_that_one_such_boundary_across_a_line_every_10_nm_would_add_uOhm_cm": {"r²SCAN": 5.0, "PBEsol": 4.88, "LAK": 5.16}, "copper_calculated_likewise": {"boundary": "Σ5 (210)[001] symmetric tilt boundary", "specific_resistance_fOhm_m2": {"r²SCAN": 0.142, "PBEsol": 0.14, "LAK": 0.146}, "this_boundary's_over_that": {"r²SCAN": 3.5, "PBEsol": 3.5, "LAK": 3.5}}, "the_boundary": {"about": "In r²SCAN, for the clean boundary in the periodic bicrystal. A bond joins atoms within 3.99 Å. An atom is disturbed if its neighbours lie, as a root mean square, over a tenth of the shortest bond from their places in either grain.", "lattice_constants_A": [3.303, 3.303, 3.303], "energy_J_m2": 0.923, "excess_volume_A3_per_A2": 0.16, "repeat's_area_A2": 39.3, "the_boundary's_plane_is": "no mirror or glide plane", "disturbed_atoms_per_nm2": 30.5, "net_bonds_missing_per_nm2": 2.5, "shortest_distances_A": {"bicrystal": {"Nb–Nb": 2.55}, "bulk": {"Nb–Nb": 2.86}}}, "its_electrons": {"method": "r²SCAN", "percent_reflected_at_0.15_eV_below_the_Fermi_level_at_it_and_0.15_eV_above": [51, 48, 47], "least_and_most_Bader_charge_e": {"between_the_crystals": {"Nb": [-0.12, 0.1]}, "in_the_lower_crystal": {"Nb": -0.01}}}, "structure": {"repeat_in_the_plane_A": [[3.3034, 0.0, 0.0], [0.0, 11.9107, 0.0]], "lower_crystal": {"fills_the_heights_below_A": 0.662, "vectors_A": [[3.3034, 0.0, 0.0], [0.0, 11.9107, 0.0], [-1.6517, 2.2905, 0.4581]], "atoms_A": [["Nb", 0.305, 10.723, 6.388]]}, "atoms_between_A": [["Nb", 0.301, 7.07, 0.901], ["Nb", 1.941, 9.347, 1.351], ["Nb", 0.29, 11.63, 1.795], ["Nb", 1.957, 2.011, 2.252], ["Nb", 0.316, 4.305, 2.712], ["Nb", 1.957, 6.611, 3.197], ["Nb", 0.281, 8.9, 3.657], ["Nb", 1.929, 11.176, 4.091], ["Nb", 0.293, 1.542, 4.53], ["Nb", 1.967, 3.827, 4.977], ["Nb", 0.325, 6.15, 5.477], ["Nb", 1.963, 8.459, 5.959], ["Nb", 0.287, 10.743, 6.412], ["Nb", 1.917, 1.083, 6.842], ["Nb", 0.281, 3.328, 7.259], ["Nb", 1.989, 5.682, 7.693], ["Nb", 0.39, 8.018, 8.272], ["Nb", 1.994, 10.305, 8.703], ["Nb", 0.219, 0.653, 9.221], ["Nb", 1.849, 2.863, 9.591], ["Nb", 0.304, 5.235, 9.84], ["Nb", 2.209, 7.593, 10.652], ["Nb", 0.48, 9.871, 10.913], ["Nb", 1.759, 0.293, 11.732], ["Nb", 0.063, 2.533, 11.92], ["Nb", 1.762, 4.919, 11.984], ["Nb", 2.478, 9.723, 13.141], ["Nb", 0.904, 7.354, 13.23], ["Nb", 3.087, 4.945, 14.163], ["Nb", 1.565, 2.575, 14.254], ["Nb", 3.206, 0.338, 14.488], ["Nb", 1.199, 9.945, 15.358], ["Nb", 2.811, 7.665, 15.653], ["Nb", 1.319, 5.321, 16.303], ["Nb", 3.093, 2.945, 16.606], ["Nb", 1.444, 0.743, 16.995], ["Nb", 2.989, 10.403, 17.559], ["Nb", 1.288, 8.09, 17.997], ["Nb", 2.968, 5.755, 18.493], ["Nb", 1.366, 3.428, 18.937], ["Nb", 3.045, 1.192, 19.369], ["Nb", 1.378, 10.84, 19.827], ["Nb", 3.005, 8.532, 20.28], ["Nb", 1.333, 6.223, 20.742], ["Nb", 2.988, 3.921, 21.232], ["Nb", 1.361, 1.643, 21.683], ["Nb", 3.03, 11.27, 22.128], ["Nb", 1.375, 8.982, 22.57], ["Nb", 3.003, 6.691, 23.031], ["Nb", 1.338, 4.394, 23.509], ["Nb", 2.998, 2.103, 23.966], ["Nb", 1.361, 11.72, 24.42], ["Nb", 3.015, 9.433, 24.87], ["Nb", 1.353, 7.155, 25.323]], "upper_crystal": {"fills_the_heights_above_A": 25.559, "vectors_A": [[-3.3034, 0.0, 0.0], [0.0, -11.9107, 0.0], [1.6517, -2.2905, 0.4581]], "atoms_A": [["Nb", 2.999, 1.188, 19.374]]}}, "run_times": ["r²SCAN relaxation between two leads, in our DFT code (84 atoms): 26 s on one H100.", "r²SCAN transmission in our DFT code (120 atoms): 75 s on one H100.", "PBEsol transmission in our DFT code (120 atoms): 84 s on one H100.", "LAK transmission in our DFT code (120 atoms): 111 s on one H100."]}